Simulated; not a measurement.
{"formula": "CaNb3O6", "space_group": "Immm", "property": "band gap and magnetic moments under pressure", "method": {"name": "r²SCAN, from cells of slightly less and more volume with the shape and atoms relaxed, at 0 K", "program": "dft", "known_error": "In our tests of r²SCAN on nine mostly stiff crystals without moments, the gap's dE/d ln V was on average 1.0 eV from the measured one and its dE/dP 7 meV per GPa, though a soft crystal's error per GPa can be many times that, and those tests say nothing of a magnet's slopes."}, "notes": ["The remaining notes are on the crystal's structure and ground state.", "r²SCAN can choose the wrong magnetic order, or give one to a crystal that really has none."], "caution": "Some of these results are doubtful; see the notes after them.", "structure": {"cell": {"a": 6.707, "b": 7.074, "c": 10.277}, "sites": [["Ca", "4e", 0.2474, 0, 0], ["Nb", "4f", 0.3071, 0.5, 0], ["Nb", "8l", 0, 0.2242, 0.2766], ["O", "4i", 0, 0, 0.158], ["O", "4j", 0.5, 0, 0.1594], ["O", "16o", 0.2288, 0.3025, 0.1342]], "relaxed_in": "r²SCAN", "starting_structure": "a calculated one from the Open Quantum Materials Database"}, "values": {"gap_slope_with_pressure_meV_per_GPa": -3.1, "gap_slope_with_log_volume_eV": 0.57, "least_direct_gap_slope_with_log_volume_eV": -1.33, "log_moment_slope_with_log_volume": 1.59, "hydrostatic_bulk_modulus_GPa": 182}, "ground_state": {"method": "r²SCAN", "program": "dft", "energy_above_hull_meV_per_atom": 12, "band_gap_eV": 0.16, "magnetic_order": "antiferromagnetic"}, "notes_on_the_results": {"notes": ["With 1% less and more volume (steps of 0.01 in ln V), and the shape and atoms relaxed, in the same magnetic order, the pressure changes by +1.87 and −1.77 GPa, which is a bulk modulus of 182 GPa. Each 1% of volume changes a by 0.47%, b by 0.28% and c by 0.25%.", "The r²SCAN gap changes by −7 meV when squeezed and by +4 meV when stretched, so dE/d ln V is 0.57 eV and dE/dP is −3.1 meV per GPa.", "The least direct gap changes by +14 meV when squeezed and by −13 meV when stretched, so its dE/d ln V is −1.33 eV and its dE/dP is 7.3 meV per GPa.", "The integral of the spin density's size, which is 0.09 μB per atom, changes by −1.64% when squeezed and by +1.54% when stretched, so d ln m/d ln V is 1.59.", "A slope of under 1 eV in the volume is within the method's error, so even its sign is unsure.", "The remaining notes are on the crystal's structure and ground state.", "In r²SCAN, a gap as narrow as this crystal's is often half the real one, or less."]}, "run_times": {"this_property": ["r²SCAN relaxation in a fixed cell, 7 runs (40 atoms, 96 k-points, spin-polarised): from 48 s (4 steps) to 1.8 min (6 steps) on 16 vCPUs (AMD EPYC), summing to 8.8 min.", "r²SCAN single point with band energies, 3 runs (40 atoms, 96 k-points, bands at 78 k-points, spin-polarised): 74 to 90 s each on 16 vCPUs (AMD EPYC), summing to 4.0 min.", "Together these used 3.4 vCPU-hours."]}}